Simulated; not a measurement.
{"material": "amorphous Sc₀.₉Mg₀.₁O₁.₄₅ on InP", "family": "amorphous insulators on silicon, germanium and other cubic channels", "design": {"channel": "InP", "host": "Sc", "guest": "Mg", "share": 0.1, "nitrogen": 0}, "what": "one periodic stack of amorphous Sc₀.₉Mg₀.₁O₁.₄₅ and InP(001), with two interfaces", "formula": "In48Mg6Sc54O99P40", "method": "A stack is periodic, with two abrupt interfaces on InP(001), and has no native oxide, interlayer, hydrogen or fixed charge. Both of the channel's faces end in In. The insulator has just enough extra anions to take the electrons of the faces' cut bonds. The insulator was melted and quenched between the faces by the learned potential PET-MAD, with every mass set to 25 u, under restraints that keep the channel whole, its back bonds free of anions, the anions apart and the film unpolarised. Then r²SCAN relaxed it for up to about eight steps at one k-point, with the channel's inner planes held, and lined up the two sides by the potentials at their atoms. The insulator's edges are medians over 6 cells of the glass alone, which PET-MAD quenched and r²SCAN relaxed. They are from PBE0 with 1/ε∞ of exact exchange, in one snapshot of PET-MAD's zero-point and 300 K vibrations. The channel's edges are HSE06's at r²SCAN's lattice, with the valence edge raised as spin–orbit coupling raises r²SCAN's. The code is our DFT code, but for the channel's lattice and spin–orbit shift and the glass's ε∞, which are VASP's.", "check_against_measurements": {"summary": "This method failed its check, against internal photoemission from one group on 12 channels and photoemission from seven groups on silicon. Between channels, a change in the insulator's conduction edge over the channel's valence edge was 0.68 eV off (root mean square), where 0.5 was allowed and predicting no change gives 0.70. A change of insulator was 0.69 eV off for electrons, against 0.64, and 0.87 for holes, against 0.92. Without silica, both were about twice as far off as predicting no change. Against internal photoemission, the conduction edges of insulators other than silica lay 0.5 eV too low on silicon, on average, and 0.5 eV too high on germanium. Barriers for holes were 0.7 eV too high on average, and Al₂O₃'s and HfO₂'s on silicon 0.9 to 2.3 eV too high. Nine of the alloy channels weren't compared, SiGe among them. The channel's gap, which the barrier for electrons subtracts, is unchecked, as are the density, the permittivity and the bonds.", "properties": {}}, "caveats": ["The potential feels no long-range field, and it sets where the ions near the interface end up, and so the interface's dipole. Melting eight pairs again in r²SCAN moved their mean barriers by up to 0.7 eV, and the standard errors leave that out.", "A stack has a gap if r²SCAN gives it over 0.3 eV at its one k-point. The others are averaged in, and the mean is unsound if they are the majority.", "By our own rule, a cell is partly crystallised if its cations' strongest Bragg peak is over half a perfect crystal's. Glassy ones have 0.15 to 0.4 of it, and some lie between.", "The hybrid's gaps of these glasses can miss those of real films by about 2 eV either way. Silica's is 9.9 eV against a measured 8.9 (Afanas'ev and Stesmans, 2000)."], "this_stack": {"electron_barrier_ev": 2.631, "hole_barrier_ev": 2.004, "r2scan_gap_at_one_k_point_ev": 1.648}, "mean_of_all_stacks": {"electron_barrier_ev": 2.649, "hole_barrier_ev": 1.986, "percent_with_a_gap": 100.0}, "partly_crystallised": false, "strongest_bragg_peak_of_the_cations": 0.192, "mean_atom_of_the_channel_faces": {"bonds_to_insulator_anions": 2.25, "bonds_to_insulator_cations": 0.25, "bonds_along_the_face": 0.0, "share_with_under_four_bonds": 0.0}, "largest_force_left_ev_angstrom": 0.067, "quench_ps": 14.1, "structure_from_learned_potential": {"lattice_angstrom": [[11.81, 0.0, 0.0], [0.0, 11.81, 0.0], [0.0, 0.0, 32.933]], "sites_fractional": [["In", 0.0045, 0.0061, 0.4386], ["In", 0.2374, 0.2554, 0.4458], ["In", 0.0041, 0.5057, 0.4479], ["In", 0.2282, 0.7262, 0.4582], ["In", 0.5089, 0.0294, 0.4647], ["In", 0.7503, 0.2283, 0.4541], ["In", 0.4924, 0.4693, 0.4409], ["In", 0.7927, 0.7865, 0.4554], ["P", 0.12, 0.3822, 0.4014], ["P", 0.3817, 0.1294, 0.4084], ["P", 0.1354, 0.8643, 0.4059], ["P", 0.3708, 0.6243, 0.4074], ["P", 0.6366, 0.3601, 0.4032], ["P", 0.8691, 0.1275, 0.3986], ["P", 0.6244, 0.8814, 0.4139], ["P", 0.8704, 0.6303, 0.4062], ["In", 0.9984, 0.2512, 0.3572], ["In", 0.2566, 0.0015, 0.3615], ["In", 0.0013, 0.7486, 0.3594], ["In", 0.2526, 0.5054, 0.3582], ["In", 0.4995, 0.2465, 0.3586], ["In", 0.7416, 0.9933, 0.3599], ["In", 0.5029, 0.755, 0.3635], ["In", 0.7502, 0.5015, 0.3593], ["P", 0.125, 0.125, 0.3138], ["P", 0.375, 0.375, 0.3138], ["P", 0.125, 0.625, 0.3138], ["P", 0.375, 0.875, 0.3138], ["P", 0.625, 0.125, 0.3138], ["P", 0.875, 0.375, 0.3138], ["P", 0.625, 0.625, 0.3138], ["P", 0.875, 0.875, 0.3138], ["In", 0.0, 0.0, 0.269], ["In", 0.25, 0.25, 0.269], ["In", 0.0, 0.5, 0.269], ["In", 0.25, 0.75, 0.269], ["In", 0.5, 0.0, 0.269], ["In", 0.75, 0.25, 0.269], ["In", 0.5, 0.5, 0.269], ["In", 0.75, 0.75, 0.269], ["P", 0.125, 0.375, 0.2241], ["P", 0.375, 0.125, 0.2241], ["P", 0.125, 0.875, 0.2241], ["P", 0.375, 0.625, 0.2241], ["P", 0.625, 0.375, 0.2241], ["P", 0.875, 0.125, 0.2241], ["P", 0.625, 0.875, 0.2241], ["P", 0.875, 0.625, 0.2241], ["In", 0.0, 0.25, 0.1793], ["In", 0.25, 0.0, 0.1793], ["In", 0.0, 0.75, 0.1793], ["In", 0.25, 0.5, 0.1793], ["In", 0.5, 0.25, 0.1793], ["In", 0.75, 0.0, 0.1793], ["In", 0.5, 0.75, 0.1793], ["In", 0.75, 0.5, 0.1793], ["P", 0.125, 0.125, 0.1345], ["P", 0.375, 0.375, 0.1345], ["P", 0.125, 0.625, 0.1345], ["P", 0.375, 0.875, 0.1345], ["P", 0.625, 0.125, 0.1345], ["P", 0.875, 0.375, 0.1345], ["P", 0.625, 0.625, 0.1345], ["P", 0.875, 0.875, 0.1345], ["In", 0.0004, 0.9991, 0.0911], ["In", 0.2515, 0.2534, 0.0882], ["In", 0.9962, 0.5001, 0.0875], ["In", 0.2517, 0.75, 0.0905], ["In", 0.4984, 0.0071, 0.0882], ["In", 0.7484, 0.2551, 0.0882], ["In", 0.494, 0.5073, 0.0895], ["In", 0.7505, 0.753, 0.0877], ["P", 0.1234, 0.3731, 0.0412], ["P", 0.3861, 0.146, 0.0389], ["P", 0.1345, 0.8853, 0.0463], ["P", 0.3606, 0.6211, 0.0451], ["P", 0.6214, 0.3851, 0.0439], ["P", 0.8858, 0.1279, 0.0457], ["P", 0.622, 0.8818, 0.0426], ["P", 0.8798, 0.6338, 0.0395], ["In", 0.0444, 0.2042, 0.9999], ["In", 0.2734, 0.9953, 0.0012], ["In", 0.0409, 0.7443, 0.0006], ["In", 0.2111, 0.5123, 0.9901], ["In", 0.4656, 0.3177, 0.9933], ["In", 0.7442, 0.0223, 0.003], ["In", 0.4878, 0.7488, 0.0032], ["In", 0.7274, 0.5251, 0.9979], ["Sc", 0.4775, 0.5296, 0.9321], ["O", 0.6224, 0.8066, 0.586], ["Sc", 0.7468, 0.0522, 0.6926], ["O", 0.0796, 0.6437, 0.4784], ["O", 0.4248, 0.3081, 0.8199], ["Sc", 0.6771, 0.9708, 0.6122], ["O", 0.3708, 0.394, 0.4792], ["O", 0.2228, 0.719, 0.6307], ["O", 0.5735, 0.023, 0.6693], ["Mg", 0.9745, 0.7321, 0.8172], ["O", 0.7193, 0.1836, 0.7275], ["Mg", 0.8941, 0.1891, 0.6126], ["Sc", 0.9277, 0.5607, 0.7356], ["O", 0.9812, 0.5651, 0.6677], ["Sc", 0.6887, 0.8157, 0.8482], ["Sc", 0.9862, 0.6394, 0.5299], ["O", 0.4841, 0.5822, 0.6446], ["Sc", 0.9491, 0.0062, 0.8433], ["Sc", 0.9606, 0.4029, 0.928], ["O", 0.8112, 0.776, 0.8049], ["Sc", 0.2931, 0.394, 0.8508], ["O", 0.5864, 0.6154, 0.9735], ["Sc", 0.8261, 0.7324, 0.6655], ["O", 0.0202, 0.0735, 0.6292], ["Sc", 0.6184, 0.4666, 0.5388], ["O", 0.7956, 0.5297, 0.7731], ["O", 0.8148, 0.93, 0.9565], ["O", 0.828, 0.7035, 0.5121], ["O", 0.1758, 0.9445, 0.5987], ["Sc", 0.3742, 0.8439, 0.9118], ["O", 0.6868, 0.9454, 0.7409], ["O", 0.5885, 0.6919, 0.7245], ["O", 0.8592, 0.6737, 0.6051], ["Mg", 0.8003, 0.5423, 0.872], ["O", 0.9822, 0.6368, 0.866], ["O", 0.4156, 0.5319, 0.7209], ["O", 0.1125, 0.0375, 0.8682], ["O", 0.3704, 0.5481, 0.7971], ["Sc", 0.4364, 0.684, 0.7633], ["O", 0.2734, 0.1561, 0.5644], ["O", 0.8759, 0.9335, 0.4757], ["O", 0.9054, 0.9849, 0.7115], ["Sc", 0.843, 0.798, 0.9205], ["O", 0.0126, 0.2828, 0.5642], ["O", 0.7002, 0.407, 0.8758], ["O", 0.7422, 0.6924, 0.8882], ["O", 0.7814, 0.1863, 0.5622], ["Sc", 0.7721, 0.764, 0.5652], ["Sc", 0.0551, 0.5012, 0.8368], ["O", 0.6955, 0.3359, 0.5062], ["O", 0.384, 0.8801, 0.9715], ["O", 0.1912, 0.9222, 0.6954], ["Sc", 0.2064, 0.5363, 0.7619], ["O", 0.808, 0.4231, 0.9545], ["O", 0.7393, 0.2609, 0.7993], ["O", 0.8432, 0.0295, 0.796], ["O", 0.3774, 0.8555, 0.5846], ["O", 0.7398, 0.5693, 0.667], ["Sc", 0.0568, 0.6727, 0.622], ["O", 0.3647, 0.4519, 0.9697], ["O", 0.7122, 0.8543, 0.6614], ["Sc", 0.5447, 0.0507, 0.8684], ["Sc", 0.6106, 0.2018, 0.5412], ["O", 0.9993, 0.0385, 0.5406], ["O", 0.4299, 0.3045, 0.6464], ["Mg", 0.5435, 0.3479, 0.8699], ["O", 0.9001, 0.2058, 0.4935], ["Sc", 0.8342, 0.0491, 0.5223], ["Sc", 0.3503, 0.6425, 0.8528], ["O", 0.1753, 0.4153, 0.806], ["Sc", 0.3792, 0.5527, 0.5205], ["Sc", 0.2065, 0.9159, 0.8403], ["O", 0.1673, 0.1021, 0.9675], ["O", 0.1836, 0.3014, 0.5064], ["O", 0.9276, 0.4089, 0.8665], ["O", 0.1239, 0.117, 0.4625], ["O", 0.435, 0.8637, 0.7432], ["O", 0.4333, 0.6908, 0.9056], ["Sc", 0.352, 0.2875, 0.5306], ["Sc", 0.1151, 0.6615, 0.9116], ["O", 0.6729, 0.0971, 0.4912], ["O", 0.624, 0.9455, 0.9021], ["O", 0.0563, 0.8757, 0.8129], ["O", 0.2268, 0.7934, 0.8867], ["Sc", 0.4548, 0.4102, 0.7639], ["O", 0.1592, 0.2662, 0.6575], ["O", 0.2053, 0.5583, 0.8669], ["Sc", 0.2943, 0.8892, 0.6406], ["O", 0.5016, 0.0985, 0.7892], ["Sc", 0.8434, 0.898, 0.7582], ["Sc", 0.0322, 0.961, 0.6753], ["Sc", 0.8427, 0.5004, 0.6241], ["O", 0.9802, 0.8251, 0.6452], ["O", 0.8764, 0.1382, 0.8759], ["O", 0.6165, 0.9596, 0.8238], ["Sc", 0.1133, 0.4117, 0.5499], ["O", 0.766, 0.4621, 0.5703], ["Sc", 0.5636, 0.8639, 0.6978], ["Sc", 0.3278, 0.6276, 0.6733], ["O", 0.4309, 0.4808, 0.8759], ["O", 0.4334, 0.7946, 0.6618], ["O", 0.1647, 0.4481, 0.7148], ["O", 0.7181, 0.1485, 0.9599], ["Mg", 0.2298, 0.7898, 0.5645], ["O", 0.9045, 0.3461, 0.6377], ["O", 0.0443, 0.5982, 0.7821], ["O", 0.5404, 0.5506, 0.4938], ["Sc", 0.7597, 0.3456, 0.7474], ["Sc", 0.188, 0.1294, 0.6165], ["Sc", 0.5839, 0.5459, 0.6923], ["Sc", 0.8536, 0.3338, 0.537], ["Sc", 0.3598, 0.1737, 0.7852], ["Sc", 0.478, 0.1404, 0.6406], ["O", 0.4806, 0.579, 0.5684], ["Sc", 0.4851, 0.7298, 0.603], ["O", 0.3328, 0.0627, 0.6414], ["O", 0.0833, 0.5039, 0.941], ["O", 0.9171, 0.3919, 0.7245], ["O", 0.578, 0.7244, 0.8069], ["O", 0.0477, 0.5462, 0.5793], ["O", 0.5136, 0.3445, 0.5613], ["O", 0.1872, 0.679, 0.9719], ["Sc", 0.3946, 0.0207, 0.5533], ["O", 0.0573, 0.7694, 0.5637], ["O", 0.2865, 0.0007, 0.7887], ["Sc", 0.1348, 0.1627, 0.9086], ["O", 0.5468, 0.0801, 0.5863], ["O", 0.3385, 0.7806, 0.8099], ["O", 0.8509, 0.7243, 0.7277], ["Sc", 0.2881, 0.3487, 0.6835], ["O", 0.2939, 0.4375, 0.5598], ["O", 0.99, 0.7521, 0.9411], ["Sc", 0.7634, 0.0472, 0.912], ["O", 0.4593, 0.1604, 0.5139], ["O", 0.0124, 0.2501, 0.9404], ["Sc", 0.4149, 0.4479, 0.6085], ["Sc", 0.4543, 0.9231, 0.8008], ["O", 0.2857, 0.4843, 0.6459], ["Sc", 0.2615, 0.8651, 0.7455], ["O", 0.4099, 0.9396, 0.5035], ["O", 0.9716, 0.4592, 0.509], ["O", 0.3622, 0.2846, 0.7391], ["O", 0.8151, 0.9272, 0.5701], ["Sc", 0.0632, 0.176, 0.515], ["Sc", 0.0284, 0.3858, 0.6772], ["Mg", 0.6956, 0.301, 0.9358], ["O", 0.2343, 0.2709, 0.8841], ["O", 0.5442, 0.3597, 0.9381], ["O", 0.2692, 0.6946, 0.7329], ["O", 0.6075, 0.4217, 0.7369], ["Sc", 0.7949, 0.2781, 0.8537], ["O", 0.3928, 0.9619, 0.8652], ["O", 0.779, 0.0849, 0.6363], ["Sc", 0.712, 0.6741, 0.7691], ["Sc", 0.0086, 0.9286, 0.5856], ["Sc", 0.6841, 0.0962, 0.7809], ["O", 0.8443, 0.9069, 0.8748], ["O", 0.2863, 0.6936, 0.517], ["O", 0.6435, 0.1889, 0.8794]]}, "structure_after_r2scan": {"lattice_angstrom": [[11.81, 0.0, 0.0], [0.0, 11.81, 0.0], [0.0, 0.0, 32.933]], "sites_fractional": [["In", 0.0004, 0.9986, 0.4379], ["In", 0.2352, 0.2496, 0.4458], ["In", 0.0007, 0.4986, 0.4475], ["In", 0.2257, 0.7177, 0.4598], ["In", 0.5044, 0.0185, 0.4645], ["In", 0.7466, 0.215, 0.4551], ["In", 0.4867, 0.4586, 0.4407], ["In", 0.7907, 0.7772, 0.4549], ["P", 0.1192, 0.3774, 0.4011], ["P", 0.3802, 0.1241, 0.4085], ["P", 0.1349, 0.8576, 0.4066], ["P", 0.3692, 0.6194, 0.4082], ["P", 0.636, 0.3535, 0.4038], ["P", 0.8667, 0.1229, 0.3985], ["P", 0.6227, 0.8751, 0.4137], ["P", 0.8686, 0.6244, 0.4055], ["In", 0.9958, 0.2482, 0.3575], ["In", 0.254, 0.9982, 0.3622], ["In", 0.9996, 0.7455, 0.3599], ["In", 0.2507, 0.5032, 0.3586], ["In", 0.4972, 0.2436, 0.359], ["In", 0.7385, 0.9898, 0.3601], ["In", 0.5005, 0.7513, 0.3639], ["In", 0.7461, 0.4971, 0.3595], ["P", 0.125, 0.125, 0.3138], ["P", 0.375, 0.375, 0.3138], ["P", 0.125, 0.625, 0.3138], ["P", 0.375, 0.875, 0.3138], ["P", 0.625, 0.125, 0.3138], ["P", 0.875, 0.375, 0.3138], ["P", 0.625, 0.625, 0.3138], ["P", 0.875, 0.875, 0.3138], ["In", 0.0, 0.0, 0.269], ["In", 0.25, 0.25, 0.269], ["In", 0.0, 0.5, 0.269], ["In", 0.25, 0.75, 0.269], ["In", 0.5, 0.0, 0.269], ["In", 0.75, 0.25, 0.269], ["In", 0.5, 0.5, 0.269], ["In", 0.75, 0.75, 0.269], ["P", 0.125, 0.375, 0.2241], ["P", 0.375, 0.125, 0.2241], ["P", 0.125, 0.875, 0.2241], ["P", 0.375, 0.625, 0.2241], ["P", 0.625, 0.375, 0.2241], ["P", 0.875, 0.125, 0.2241], ["P", 0.625, 0.875, 0.2241], ["P", 0.875, 0.625, 0.2241], ["In", 0.0, 0.25, 0.1793], ["In", 0.25, 0.0, 0.1793], ["In", 0.0, 0.75, 0.1793], ["In", 0.25, 0.5, 0.1793], ["In", 0.5, 0.25, 0.1793], ["In", 0.75, 0.0, 0.1793], ["In", 0.5, 0.75, 0.1793], ["In", 0.75, 0.5, 0.1793], ["P", 0.125, 0.125, 0.1345], ["P", 0.375, 0.375, 0.1345], ["P", 0.125, 0.625, 0.1345], ["P", 0.375, 0.875, 0.1345], ["P", 0.625, 0.125, 0.1345], ["P", 0.875, 0.375, 0.1345], ["P", 0.625, 0.625, 0.1345], ["P", 0.875, 0.875, 0.1345], ["In", 0.9987, 0.9997, 0.0906], ["In", 0.2504, 0.2529, 0.0885], ["In", 0.9966, 0.4981, 0.0876], ["In", 0.2502, 0.7508, 0.09], ["In", 0.5004, 0.0042, 0.0874], ["In", 0.7485, 0.254, 0.0883], ["In", 0.4962, 0.5044, 0.0888], ["In", 0.7507, 0.753, 0.0876], ["P", 0.1231, 0.3709, 0.0412], ["P", 0.3816, 0.1401, 0.0386], ["P", 0.1294, 0.8824, 0.045], ["P", 0.3615, 0.621, 0.045], ["P", 0.6228, 0.3805, 0.0417], ["P", 0.8819, 0.1273, 0.0448], ["P", 0.6262, 0.8821, 0.0401], ["P", 0.8792, 0.632, 0.04], ["In", 0.0466, 0.198, 0.0006], ["In", 0.2663, 0.9923, 0.9995], ["In", 0.0344, 0.744, 0.9978], ["In", 0.2133, 0.5165, 0.9921], ["In", 0.4612, 0.3074, 0.9944], ["In", 0.7528, 0.0188, 0.9976], ["In", 0.4899, 0.7466, 0.0033], ["In", 0.7272, 0.5281, 0.9975], ["Sc", 0.4709, 0.5179, 0.9338], ["O", 0.6128, 0.7909, 0.585], ["Sc", 0.7329, 0.0341, 0.6959], ["O", 0.0752, 0.6355, 0.4784], ["O", 0.418, 0.2881, 0.8232], ["Sc", 0.6675, 0.952, 0.6139], ["O", 0.3652, 0.3784, 0.4781], ["O", 0.2166, 0.6998, 0.63], ["O", 0.5631, 0.0019, 0.6702], ["Mg", 0.9757, 0.7149, 0.8156], ["O", 0.7113, 0.1629, 0.7324], ["Mg", 0.8811, 0.1672, 0.6146], ["Sc", 0.932, 0.5367, 0.7324], ["O", 0.9745, 0.5453, 0.6657], ["Sc", 0.681, 0.7618, 0.8453], ["Sc", 0.9793, 0.6254, 0.5297], ["O", 0.4738, 0.5636, 0.6448], ["Sc", 0.9713, 0.9816, 0.8376], ["Sc", 0.9651, 0.3977, 0.9307], ["O", 0.8075, 0.7445, 0.8033], ["Sc", 0.2774, 0.3756, 0.8517], ["O", 0.5822, 0.6088, 0.9732], ["Sc", 0.8174, 0.7129, 0.6647], ["O", 0.01, 0.054, 0.6302], ["Sc", 0.6129, 0.4491, 0.539], ["O", 0.8005, 0.4992, 0.7689], ["O", 0.842, 0.9249, 0.956], ["O", 0.8229, 0.6938, 0.5115], ["O", 0.1672, 0.9266, 0.6008], ["Sc", 0.358, 0.8203, 0.9152], ["O", 0.6755, 0.9205, 0.7413], ["O", 0.5801, 0.6667, 0.7238], ["O", 0.8499, 0.6564, 0.6041], ["Mg", 0.78, 0.4988, 0.8867], ["O", 0.9948, 0.6255, 0.8641], ["O", 0.4043, 0.502, 0.7201], ["O", 0.1274, 0.0126, 0.8663], ["O", 0.3637, 0.5269, 0.7976], ["Sc", 0.4339, 0.6611, 0.7644], ["O", 0.2672, 0.1361, 0.5639], ["O", 0.8722, 0.9245, 0.4744], ["O", 0.8924, 0.9603, 0.7112], ["Sc", 0.8325, 0.7852, 0.9185], ["O", 0.0113, 0.2682, 0.5627], ["O", 0.6916, 0.3554, 0.8785], ["O", 0.7435, 0.6585, 0.8888], ["O", 0.7772, 0.1693, 0.5632], ["Sc", 0.7633, 0.7498, 0.5648], ["Sc", 0.0471, 0.4845, 0.8365], ["O", 0.691, 0.3182, 0.5068], ["O", 0.3824, 0.8755, 0.9722], ["O", 0.1828, 0.8966, 0.6967], ["Sc", 0.2014, 0.5153, 0.7619], ["O", 0.7994, 0.4375, 0.9475], ["O", 0.7671, 0.2471, 0.7996], ["O", 0.8445, 0.0008, 0.7962], ["O", 0.3696, 0.8398, 0.5848], ["O", 0.7301, 0.5471, 0.6659], ["Sc", 0.0492, 0.6556, 0.6216], ["O", 0.3624, 0.4428, 0.9717], ["O", 0.7013, 0.8317, 0.6608], ["Sc", 0.571, 0.9921, 0.873], ["Sc", 0.6053, 0.1844, 0.542], ["O", 0.996, 0.0215, 0.5409], ["O", 0.4245, 0.2867, 0.6472], ["Mg", 0.5269, 0.3369, 0.871], ["O", 0.8961, 0.1892, 0.4943], ["Sc", 0.8306, 0.0345, 0.5227], ["Sc", 0.3445, 0.6214, 0.8538], ["O", 0.1672, 0.3959, 0.8055], ["Sc", 0.3744, 0.5371, 0.521], ["Sc", 0.2158, 0.8914, 0.8399], ["O", 0.1546, 0.0922, 0.9648], ["O", 0.1806, 0.2869, 0.5063], ["O", 0.9207, 0.3968, 0.8704], ["O", 0.1202, 0.1094, 0.4611], ["O", 0.4295, 0.84, 0.744], ["O", 0.426, 0.6718, 0.9077], ["Sc", 0.3465, 0.2697, 0.5308], ["Sc", 0.1084, 0.646, 0.9106], ["O", 0.6682, 0.0824, 0.4915], ["O", 0.6709, 0.8914, 0.9015], ["O", 0.0724, 0.8522, 0.8069], ["O", 0.2216, 0.768, 0.885], ["Sc", 0.4496, 0.3907, 0.7647], ["O", 0.1567, 0.2463, 0.6575], ["O", 0.2012, 0.5357, 0.8665], ["Sc", 0.2866, 0.8715, 0.6423], ["O", 0.5094, 0.077, 0.7931], ["Sc", 0.8285, 0.8712, 0.7575], ["Sc", 0.0228, 0.94, 0.6765], ["Sc", 0.8366, 0.4828, 0.6234], ["O", 0.971, 0.8058, 0.6452], ["O", 0.925, 0.1222, 0.8752], ["O", 0.61, 0.9072, 0.8243], ["Sc", 0.1084, 0.3981, 0.5487], ["O", 0.7622, 0.4453, 0.5694], ["Sc", 0.5553, 0.8413, 0.6988], ["Sc", 0.3197, 0.6072, 0.6735], ["O", 0.4228, 0.4656, 0.8775], ["O", 0.4254, 0.7758, 0.6615], ["O", 0.156, 0.431, 0.7139], ["O", 0.7244, 0.1351, 0.9494], ["Mg", 0.2221, 0.77, 0.5668], ["O", 0.9002, 0.3274, 0.6346], ["O", 0.041, 0.5785, 0.7805], ["O", 0.5352, 0.5334, 0.4943], ["Sc", 0.7623, 0.3289, 0.747], ["Sc", 0.18, 0.1095, 0.6165], ["Sc", 0.5751, 0.5211, 0.6917], ["Sc", 0.8504, 0.3166, 0.5382], ["Sc", 0.3664, 0.1521, 0.7875], ["Sc", 0.4698, 0.1209, 0.6415], ["O", 0.4756, 0.5607, 0.5688], ["Sc", 0.477, 0.7125, 0.6032], ["O", 0.3241, 0.0447, 0.642], ["O", 0.0917, 0.4926, 0.9431], ["O", 0.9157, 0.3675, 0.7204], ["O", 0.58, 0.6702, 0.8065], ["O", 0.0403, 0.5307, 0.5787], ["O", 0.5077, 0.3262, 0.5614], ["O", 0.185, 0.6817, 0.9705], ["Sc", 0.3898, 0.0008, 0.5531], ["O", 0.0499, 0.7534, 0.5642], ["O", 0.2923, 0.9842, 0.7903], ["Sc", 0.0972, 0.1454, 0.9044], ["O", 0.5388, 0.0623, 0.587], ["O", 0.3404, 0.7598, 0.8105], ["O", 0.8445, 0.6985, 0.726], ["Sc", 0.2846, 0.3307, 0.6851], ["O", 0.2891, 0.4209, 0.5593], ["O", 0.9705, 0.7175, 0.9412], ["Sc", 0.8005, 0.0274, 0.9065], ["O", 0.455, 0.1435, 0.514], ["O", 0.9886, 0.2412, 0.944], ["Sc", 0.4069, 0.4291, 0.6087], ["Sc", 0.4527, 0.9071, 0.8004], ["O", 0.2768, 0.4639, 0.6456], ["Sc", 0.2526, 0.8407, 0.7475], ["O", 0.4053, 0.9235, 0.5022], ["O", 0.9683, 0.4464, 0.5079], ["O", 0.3599, 0.2621, 0.7409], ["O", 0.809, 0.9122, 0.5709], ["Sc", 0.0613, 0.1597, 0.5154], ["Sc", 0.0263, 0.3635, 0.674], ["Mg", 0.6957, 0.2969, 0.9379], ["O", 0.1902, 0.265, 0.8827], ["O", 0.5365, 0.3384, 0.9374], ["O", 0.2658, 0.6731, 0.7336], ["O", 0.6034, 0.4049, 0.7388], ["Sc", 0.8109, 0.2499, 0.8547], ["O", 0.4051, 0.9285, 0.8696], ["O", 0.7652, 0.0683, 0.6389], ["Sc", 0.7117, 0.6378, 0.7658], ["Sc", 0.9997, 0.9118, 0.5864], ["Sc", 0.6923, 0.0842, 0.7891], ["O", 0.8837, 0.887, 0.8744], ["O", 0.2804, 0.6776, 0.5185], ["O", 0.6908, 0.1121, 0.8627]]}, "definitions": "The barrier for holes is the channel's valence edge less the insulator's, and that for electrons is the insulator's conduction edge less the channel's. By our own rule, the glass's valence edge passes over one filled level for every 20 anions, which in oxides usually puts it 0.2 to 0.7 eV under the highest, and with nitrogen can put it further. Its conduction edge passes over up to as many empty levels that are spread over fewer than ten atoms.", "run_times": ["r²SCAN and HSE06 on the channel's crystal in our DFT code (8 atoms): 28 s on 16 vCPUs (AMD EPYC).", "melt, quench and vibrations of the glass with PET-MAD, 6 runs (108 atoms): 917 to 2,908 s each on 4 vCPUs (AMD EPYC, Intel Xeon).", "r²SCAN relaxation of the glass in our DFT code, 6 runs (108 atoms): 104 to 347 s each on 16 vCPUs (AMD EPYC, Intel Xeon).", "levels of the glass in our DFT code, once with HSE06 and twice with dielectric-dependent PBE0, 6 runs (108 atoms): 238 to 462 s each on 16 vCPUs (AMD EPYC).", "melt and quench of the insulator on the channel with PET-MAD, 10 runs (247 atoms): 612 to 2,354 s each on 16 vCPUs (AMD EPYC, Intel Xeon).", "r²SCAN relaxation of the stack in our DFT code, 10 runs (247 atoms): 289 to 484 s each on 16 vCPUs (AMD EPYC, Intel Xeon)."]}